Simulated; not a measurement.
{"formula": "Rb2HfBr2Cl4", "space_group": "I4/mmm", "property": "spin–orbit splittings at the band edges", "method": {"name": "r²SCAN with spin–orbit coupling", "program": "dft", "known_error": "In our tests on 11 semiconductors with no atom heavier than tellurium, r²SCAN's split-off energies were typically 5% under the measured ones (in Carrier and Wei, arXiv:cond-mat/0403409), while its gaps are usually too narrow, and its spin splittings have had only one test against measurement (Sakano et al., arXiv:1205.3005)."}, "notes": ["The bands, and so the gap, were made self-consistent with spin–orbit coupling, with no atom moved.", "The crystal has an inversion, which with time reversal keeps every level twofold, so no band's spins are split.", "The remaining notes are on the crystal's structure and ground state.", "The gap of a halide in r²SCAN+rVV10 is typically 25 to 35% too narrow, by our tests.", "With spin–orbit coupling a gap in r²SCAN+rVV10 is usually too narrow, so it needn't be nearer the real one than the gap without."], "values": {"r²SCAN_gap_without_the_coupling_eV": 3.98, "r²SCAN_gap_with_the_coupling_eV": 3.79, "valence_top_at": "Γ", "conduction_bottom_at": "Γ", "valence_spin_splitting_meV": 0, "valence_spin_splitting_coefficient_α_eV_Å": 0, "conduction_split_off_energy_eV": 0.28, "conduction_spin_splitting_meV": 0, "conduction_spin_splitting_coefficient_α_eV_Å": 0}, "structure": {"cell": {"a": 7.198, "c": 10.317}, "sites": [["Rb", "4d", 0, 0.5, 0.25], ["Hf", "2a", 0, 0, 0], ["Br", "4e", 0, 0, 0.2534], ["Cl", "8h", 0.2401, 0.2401, 0]], "relaxed_in": "r²SCAN+rVV10", "starting_structure": "a calculated one from the Alexandria database"}, "ground_state": {"method": "r²SCAN+rVV10", "program": "dft", "energy_above_hull_meV_per_atom": 3, "magnetic_order": "none"}, "notes_on_the_results": {"notes": ["Without the coupling, the conduction edge at Γ has three levels within 156 meV. With it, the second pair of levels there lies 87 meV higher than the first, and the third 359 meV higher. That fits one threefold level which the crystal field has split, with a split-off energy of 284 meV, though the levels' orbitals weren't examined.", "Without the coupling, the valence edge isn't a threefold level that lies clear of the other bands, so it gets no split-off energy.", "The remaining notes are on the crystal's structure and ground state.", "The crystal's relaxation began in space group C2/m with 9 atoms in the primitive cell, and ended within 0.03 Å of the higher symmetry of space group I4/mmm."]}, "run_times": {"this_property": ["r²SCAN single point, 2 runs (9 atoms): 15 s (48 k-points) and 16 s (144 k-points) on 4 vCPUs (Intel Xeon).", "r²SCAN single point with band energies (9 atoms, 48 k-points, bands at 88 k-points): 11 s on 16 vCPUs (Intel Xeon).", "r²SCAN single point with band energies (9 atoms, 48 k-points, bands at 5 k-points): 16 s on 4 vCPUs (Intel Xeon).", "r²SCAN+SOC single point with band energies (9 atoms, 48 k-points, with a search for the band edges over many further k-points): 11 s on 16 vCPUs (Intel Xeon).", "Together these used 9.0 vCPU-minutes."]}}